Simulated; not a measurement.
{"formula": "ZnCr2O4", "space_group": "Fd-3m", "property": "a magnetic insulator's quasiparticle gap, and each spin's band edges", "method": {"name": "spin-polarised G₀W₀, starting from the crystal as relaxed in r²SCAN+U (U = 1 eV on Cr)", "program": "VASP 6.6.1", "settings": {"start": "r²SCAN"}, "as_run": ["G₀W₀ from r²SCAN, by VASP, on its structure and magnetic order from r²SCAN+U, with the screening's full dependence on frequency and without spin–orbit coupling or phonons. The d orbitals of Cr are filled as in the ground state, but neither r²SCAN nor G₀W₀ has a U.", "The shifts are those of like states in PBEsol+U, at the edges' k-points and others near them in energy. They are found in a fixed potential, so any reordering of the d orbitals is left out."], "by_quantity": ["band gap, least direct gap: G₀W₀ from r²SCAN", "band gap: G₀W₀ from r²SCAN with spin–orbit coupling"], "spin_orbit_shift_from": {"band gap": "PBEsol+U"}, "in_general": "One step of many-body perturbation theory corrects each spin's band edges, in the ground state's magnetic order. Multiplets and phonons are left out, as is spin–orbit coupling unless named. Against 15 magnets' measured, mostly optical gaps, G₀W₀ from r²SCAN missed by 0.35 eV on average. From HSE06 it was near for Mn²⁺, and otherwise 0.8–1.8 eV too wide. In one more, nearly gapless in r²SCAN, both were far too narrow. VASP calculates every self-energy. Our own scripts extrapolate its results in mesh and basis, carry the basis's effect from state to state by a fit, interpolate between k-points, and add spin–orbit shifts from r²SCAN+U, or else PBEsol+U.", "caveats": ["In tests on several magnets, a second GW code with other pseudopotentials gave gaps up to 0.6 eV wider or narrower, which the stated numerical error doesn't cover."]}, "notes": ["G₀W₀ from r²SCAN, by VASP, on its structure and magnetic order from r²SCAN+U, with the screening's full dependence on frequency and without spin–orbit coupling or phonons. The d orbitals of Cr are filled as in the ground state, but neither r²SCAN nor G₀W₀ has a U."], "caution": "Some of these results are doubtful; see the notes after them.", "structure": {"origin_choice": 2, "cell": {"a": 8.33}, "sites": [["Zn", "8a", 0.125, 0.125, 0.125], ["Cr", "16d", 0.5, 0.5, 0.5], ["O", "32e", 0.2611, 0.2611, 0.2611]], "relaxed_in": "r²SCAN+U (U = 1 eV on Cr)", "starting_structure": "a measured one from the Crystallography Open Database"}, "values": {"band_gap_by_G₀W₀_from_r²SCAN_in_eV": 3.94, "least_direct_gap_within_one_spin_by_G₀W₀_from_r²SCAN_in_eV": 3.94, "splitting_of_the_conduction_edge_between_the_spins_by_G₀W₀_from_r²SCAN_in_eV": 0, "splitting_of_the_valence_edge_between_the_spins_by_G₀W₀_from_r²SCAN_in_eV": 0, "edges_in_opposite_spins_by_G₀W₀_from_r²SCAN": false, "band_gap_of_the_r²SCAN_run_from_which_G₀W₀_starts_in_eV": 2.64, "margin_from_the_conduction_edge_up_to_the_lowest_empty_d_level_by_G₀W₀_from_r²SCAN_in_eV": 0, "band_gap_by_G₀W₀_from_r²SCAN_with_spin–orbit_coupling_in_eV": 3.94, "splitting_of_the_conduction_edge_between_the_spins_by_G₀W₀_from_r²SCAN_with_spin–orbit_coupling_in_eV": 0, "margin_from_the_conduction_edge_up_to_the_lowest_empty_d_level_by_G₀W₀_from_r²SCAN_with_spin–orbit_coupling_in_eV": 0}, "notes_on_the_results": {"notes": ["Band gap by G₀W₀: 3.94 eV, direct. That is in the zone of the magnetic cell, which is twice as large as the crystal's primitive cell and folds its bands.", "By their charge within the atoms' spheres, the states at the top are 70% Cr d and 21% O p, and those at the bottom 63% Cr d. In these runs r²SCAN's own gap is 2.64 eV. The electrons' permittivity ε∞, in the RPA on r²SCAN's orbitals, is 4.8 on the finest mesh, and 5.2 on the one before. The quasiparticles' weights Z are 0.72 at the top and 0.74 at the bottom.", "Convergence: meshes of 2 and 8 k-points, with the screening and the empty bands cut off at 100 eV, put the two edge states 4.14 eV apart. Extrapolating the mesh changes that by +0.01 eV, and extrapolating the basis by −0.21 eV. These steps are numerical, and only their sum is G₀W₀'s gap. The basis's effect was found on a coarse mesh, in the chemical cell with parallel spins, with cutoffs of up to 380 eV, and carried to these states by a fit on their orbitals. The gap's numerical error is about ±0.17 eV, mostly from the basis.", "With spin–orbit coupling and the spins along c, the gap is 3.94 eV. The shifts are those of like states in PBEsol+U, at the edges' k-points and others near them in energy. They are found in a fixed potential, so any reordering of the d orbitals is left out. Self-consistent r²SCAN+U was tried first, but didn't finish, or didn't reach this state or find its like levels."], "on_the_method": {"caveats": ["Its least direct gap is in the zone of its magnetic cell, which is larger than the crystal's primitive cell and folds its bands, so an indirect gap can appear direct.", "The gap's numerical error is about ±0.17 eV, mostly from the basis."], "uncertainty_of_the_calculation": {"band gap": "0.17 eV"}}}, "run_times": {"this_calculation": ["VASP, G₀W₀@r²SCAN quasiparticle energies with ground states in r²SCAN+U and r²SCAN, 2 runs (100 eV screening cutoff, spin-polarised): 3.7 min (14 atoms, 4 k-points, 400 bands) and 11 min (28 atoms, 2 k-points, 800 bands) on 16 vCPUs (AMD EPYC).", "VASP, G₀W₀@r²SCAN quasiparticle energies with ground states in r²SCAN+U and r²SCAN, 3 runs (spin-polarised): from 13 min (14 atoms, 4 k-points, 1,440 bands, 260 eV screening cutoff) to 46 min (28 atoms, 2×2×2 k-mesh, 800 bands, 100 eV screening cutoff) on 32 vCPUs, summing to 96 min.", "VASP, r²SCAN+U band energies with and without spin–orbit coupling, including ground states in r²SCAN+U and r²SCAN, with its SCF unconverged (28 atoms, 2 k-points, spin-polarised): 42 min on 16 vCPUs (AMD EPYC).", "VASP, PBEsol+U band energies with and without spin–orbit coupling, including ground states in r²SCAN+U, r²SCAN and PBEsol+U (28 atoms, 2 k-points, spin-polarised): 15 min on 16 vCPUs (AMD EPYC).", "Together these used 70 vCPU-hours."]}}